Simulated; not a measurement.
{"formula": "Ta4WMn", "space_group": "P4/mmm", "property": "surface energy and work function", "of": {"face": "(1 0 0)", "termination": "half a plane of Ta2Mn, with Ta2W at 1.58 Å beneath it as cut"}, "method": {"name": "r²SCAN on a slab", "program": "dft", "known_error": "In our r²SCAN tests, work functions were 0.2 eV too low on average and up to 0.7 (37 faces of 16 crystals), and five elements' mean surface energies within 21% of measurement; compounds' are untested."}, "notes": ["The slab has no spin, so any moment that Mn would take up at the face is left out.", "The surface stress is rough: in our test on one face of a metal, it went from 0.8 to 1.9 N/m with the mesh and the thickness.", "The cut leaves half of one plane on each side, and a face that ends in a whole plane can have very different values.", "The cut breaks 25.8 Ta–Ta (2.87 to 3.17 Å), 16.1 Ta–Mn (2.69 to 3.29 Å), 12.9 Ta–W (2.76 Å) and 3.2 W–W (3.17 Å) bonds per nm², for the two new faces together.", "The slab is bare and stoichiometric. A learned potential (PET-OMat) chose its cut and starting positions, from which r²SCAN relaxed it. A reconstruction may have been missed, and no other thickness was tried.", "The values leave out spin–orbit coupling."], "values": {"surface_energy_J_per_m2": 3.33, "work_function_eV": 3.96, "tensile_surface_stress_averaged_over_directions_N_per_m": 2.3, "outer_atoms_move_out_from_slab_middle_A": {"Ta": -0.06, "Mn": -0.43}}, "structure": {"cell": {"a": 3.166, "c": 9.799}, "sites": [["Ta", "2g", 0, 0, 0.3485], ["Ta", "2h", 0.5, 0.5, 0.1645], ["W", "1a", 0, 0, 0], ["Mn", "1d", 0.5, 0.5, 0.5]], "relaxed_in": "r²SCAN", "starting_structure": "a calculated one from the Alexandria database", "slab": {"atoms": 60, "thickness_A": 15.8, "surface_cell": {"a": 3.17, "b": 19.6, "gamma": 90.0}}}, "ground_state": {"method": "r²SCAN", "program": "dft", "energy_above_hull_meV_per_atom": 29, "magnetic_order": "none"}, "notes_on_the_results": {"notes": ["Another cut of this face gives 3.34 J/m², as the mean of its two sides.", "Another cut of this face gives 3.36 J/m²."]}, "run_times": {"this_property": ["The learned potential PET-OMat, first guess at the structure, which DFT may not use (6 atoms): 7 s on 4 vCPUs (Intel Xeon).", "The learned potential PET-OMat, screening and relaxations of candidate slabs, 3 runs (at most 112 atoms): from 24 s (1 face) to 3.2 min (14 faces) on 16 vCPUs, summing to 4.8 min.", "r²SCAN relaxation in a fixed cell, 6 runs (cell with vacuum): from 13 s (12 atoms, 144 k-points, 4 steps) to 8.1 min (60 atoms, 24 k-points, 7 steps) on 16 vCPUs, summing to 16 min.", "r²SCAN single point, 7 runs: from 32 s (12 atoms, 1,134 k-points) to 3.8 min (60 atoms, 54 k-points, cell with vacuum) on 16 vCPUs (Intel Xeon), summing to 10 min.", "r²SCAN single point, 4 runs: from 18 s to 56 s (both of those: 6 atoms, 2,268 k-points) on 4 vCPUs, summing to 2.5 min.", "Together these used 8.4 vCPU-hours.", "These runs were for 6 cuts of its faces together."]}}